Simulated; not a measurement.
{"formula": "Eu3NpO7", "space_group": "P-1", "property": "magnetic ground state among collinear orders", "method": {"name": "r²SCAN", "program": "dft", "known_error": "On compounds of Ce, Yb and the actinides in our tests, it told rightly whether a magnet has a net moment or is an antiferromagnet in 29 of 41, and gave moments to 30 of 43 that have no magnetic order."}, "notes": ["The moments are spins alone, and a site's is that within a sphere whose radius is about 0.4 of its atom's shortest bond.", "A label such as Eu1 counts that element's sites, in the structure's order.", "The polarisation is averaged over about 0.1 eV.", "r²SCAN can make the volume of a compound of divalent Eu 5% too small. It also binds trivalent Eu too weakly, by about 0.6 eV for each Eu atom beyond its usual error, in our test against measurement.", "A partly filled 5f shell has several states in r²SCAN, and a calculation can end in one that is up to 0.1 eV per atom above the lowest, with another gap and another ranking of the magnetic orders.", "The moments on neptunium are the spins alone, without the orbital moment, which opposes the spin and is usually as large or larger. The real moments on neptunium, and their order, may be quite different, or they may vanish.", "r²SCAN can give a metal moments that are too large, or that the real one lacks, and can choose the wrong order."], "caution": "Some of these results are doubtful; see the notes after them.", "values": {"magnetic_order": "ferrimagnetic", "kind_of_order_is_decided_in_this_method": true, "net_moment_μB_per_formula_unit": 19.0, "magnetisation_T": 1.34, "site_moments_μB": {"Eu1": 6.1, "Eu2": 6.19, "Eu3": 6.21, "Np1": 1.11, "Np2": -0.88, "O1": -0.07, "O5": -0.09, "O6": -0.11, "O7": -0.12}, "spin_polarisation_at_fermi_level_percent": 100, "whole_band_gap_of_the_insulating_spin_eV": 1.93, "list_of_orders": [{"order": "the ground state's order (spins opposed in all of the Np1–Np2 pairs at 3.99 Å, none of the Np1–Np1 pairs at 6.65 Å, none of the Eu1–Eu2 pairs at 3.65 Å, none of the Eu1–Eu3 pairs at 3.67 Å and none of the Eu1–Np1 pairs at 3.64 Å)", "energy_meV_per_magnetic_atom": 0}, {"order": "spins opposed in all of the Np1–Np2 pairs at 3.99 Å, none of the Np1–Np1 pairs at 6.65 Å, none of the Eu1–Eu2 pairs at 3.65 Å, none of the Eu1–Eu3 pairs at 3.67 Å and all of the Eu1–Np1 pairs at 3.64 Å", "energy_meV_per_magnetic_atom": 3.4}, {"order": "Eu opposed to Np (spins opposed in none of the Np1–Np2 pairs at 3.99 Å, none of the Np1–Np1 pairs at 6.65 Å, none of the Eu1–Eu2 pairs at 3.65 Å, none of the Eu1–Eu3 pairs at 3.67 Å and all of the Eu1–Np1 pairs at 3.64 Å)", "energy_meV_per_magnetic_atom": 5.5}]}, "structure": {"cell": {"a": 6.592, "b": 6.651, "c": 7.978, "alpha": 89.69, "beta": 72.7, "gamma": 81.81}, "sites": [["Eu", "2i", 0.003, 0.5389, 0.2482], ["Eu", "2i", 0.4656, 0.2772, 0.3803], ["Eu", "2i", 0.4837, 0.2626, 0.8864], ["Np", "1a", 0, 0, 0], ["Np", "1b", 0, 0, 0.5], ["O", "2i", 0.0604, 0.2842, 0.0175], ["O", "2i", 0.0669, 0.29, 0.4536], ["O", "2i", 0.0937, 0.8867, 0.2251], ["O", "2i", 0.3078, 0.9336, 0.4722], ["O", "2i", 0.3281, 0.9368, 0.8795], ["O", "2i", 0.3566, 0.4345, 0.6659], ["O", "2i", 0.3603, 0.4481, 0.1554]], "relaxed_in": "r²SCAN", "starting_structure": "a guess, made by putting other elements into another crystal's structure, and relaxing or resizing it with learned potentials"}, "ground_state": {"method": "r²SCAN", "program": "dft", "energy_above_hull_meV_per_atom": 0}, "notes_on_the_results": {"notes": ["By their coarse meshes of k-points, the list's energies can be several meV off.", "Its Eu has a moment of about 6 μB, which marks it as trivalent, or nearly so. The real trivalent ion has no moment in its ground state, since its orbital moment, which is left out here, cancels its spin. r²SCAN also puts its one empty majority-spin 4f level at or just above the Fermi level, which closes any real gap or makes it far too narrow.", "Np spins are opposed in all of the Np1–Np2 pairs at 3.99 Å.", "This is the lowest state found from 51 collinear starts. The list's distances and energies, per Eu or Np atom, are from rougher runs with fewer k-points, on the structure relaxed from parallel spins. Some spins of a parallel start turned over by themselves, so there is no relaxed parallel state to compare with. The list leaves out further states, from +6.2 up.", "The ground state's Fermi level lies less than 0.1 eV above a gap of about 0.3 eV, with 2 electrons between them for every 22 atoms. It is a half-metal, with its gap in the minority spin. r²SCAN puts europium's filled 4f states too high, which often closes a gap, and then makes its magnetic order and spin polarisation unreliable. In that functional the crystal's electrons nearly fill whole bands, so the real one may well be a semiconductor. r²SCAN puts the filled 5f levels of neptunium too high and the empty ones too low, which can close a gap, and then makes its magnetic order and spin polarisation unreliable. Such salts are usually insulators, so the real crystal may well have a gap.", "Its bands and formation energy have no values with spin–orbit coupling, since the further runs for that didn't find the crystal's magnetic state again.", "The sizes of their spin moments in μB with the coupling, and in brackets without it, are: Eu 6.06 to 6.18 (6.10 to 6.21), Np 0.97 (1.07), net 19.83 (20.00) per formula unit."]}}